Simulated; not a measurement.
{"material": "amorphous SiO₂/largely crystalline HfO₂ with an oxide layer of 75% B and 25% Hg", "family": "dipole layers between amorphous silica and largely crystalline hafnia", "design": {"dopant": "Hg", "codopant": "B", "share": 75}, "added_cations_1e14_per_cm2": {"B": 5.44, "Hg": 1.81}, "method": "Learned potentials made this structure. NEP89 quenched the two films, and PET-MAD relaxed them, and then, with every mass set to 25 u, melted the middle of the stack at 5000 K, held it at 3200 K for 4.5 ps, cooled it to 1400 K in 9 ps and then to 100 K, and relaxed it. r²SCAN at 500 eV (PAW, Γ point, dipole correction) then relaxed it for up to 12 steps, towards 0.12 eV/Å. Atoms tagged 0 stayed where the potentials put them, and those tagged 2 moved as one body. The undoped stacks' and crystalline oxides' values were calculated beforehand in the DFT code, with the same PAW files. A threshold shift is the vacuum step of a blank, which is the same stack with a layer of HfO₂, less this stack's.", "check_against_measurements": "This method missed its check: for six elements, differences between mean shifts were 0.32 V off, where 0.25 was allowed and predicting no change gives 0.44. That supports a large change's direction, and not its size. The other quantities are unchecked. No measured shift was compared for B. No measured shift was compared for Hg.", "limits": "There is no silicon channel, gate metal or fixed charge, and the layer was put at the interface by hand. The potentials have no explicit long-range electrostatics. PET-MAD's energies favour large dipoles more than r²SCAN's do, so it probably exaggerates differences between layers. The slab's free faces can set its gap. The melt's height is fixed by an assumed volume for each oxide, which the added thickness mostly repeats.", "note": "This is one small glass. Its step scatters from glass to glass by 0.6 to 1.2 V, depending on the layer, so only the mean of many is a prediction. A state's shares are as the DFT code divides it among the atoms, and another division would give other shares.", "zero_of_the_shifts": "The blank only adds HfO₂ to HfO₂, which should shift nothing, yet its vacuum step lies 0.26 ± 0.05 V from that of the stack with no layer, for an unknown cause. So the zero of these shifts is unsure by about that much, and those from the blank were mostly more negative than the measured ones.", "threshold_shift_of_all_cells_V": {"mean": -0.563, "standard_error": 0.1, "cells": 96, "mean_from_the_stack_with_no_layer": -0.303}, "r2SCAN": {"vacuum_step_hafnia_less_silica_eV": -1.453, "slab_gap_eV": 3.19, "highest_filled_state_shares": {"O": 0.94, "Si": 0.0, "Hf": 0.04, "B": 0.02, "Hg": 0.0}, "lowest_empty_state_shares": {"O": 0.47, "Si": 0.03, "Hf": 0.03, "B": 0.02, "Hg": 0.44}, "threshold_shift_V": 0.537, "largest_force_left_eV_per_angstrom": 0.1, "dopants": {"B": {"effective_coordination_number": 2.94, "oxygen_bond_angstrom": 1.368, "share_of_its_oxygens_on_Si": 0.22, "share_of_its_oxygens_on_Hf": 0.78}, "Hg": {"effective_coordination_number": 1.97, "oxygen_bond_angstrom": 1.995, "share_of_its_oxygens_on_Si": 0.75, "share_of_its_oxygens_on_Hf": 0.25}}, "Si_O_Si_bridges": 42, "oxygens_on_one_Si": 12, "O_O_bonds": 0}, "structure_from_the_learned_potentials": {"cell_angstrom": [10.5, 10.5, 29.0], "elements": "O O O O O O O O O O Si O O Si O Si O Si Si Si O O Si O Si Si O O O O O O O O O Si Si Si Si O O O O Si Si Si Si O O O O O O Si O Si Si Si O Si Si O O O Si O O O O O O O O O Hf O O Hf O O O O Hf Hf O Hf Hf O O O O O O O Hf Hf Hf O O O Hf O O O O Hf O O O O O Hf Hf O O O O Hf O O O Hf Hf O O Hf Hf O O O Hf O Hf O O Hf Hf O Hf O Hf O O O O O O O O B Hg O O B B O O B Hg O B B O", "tags": "1111110101100110011011001100011111101000000011001010110101000101010000002122121222221111211211111221122111122212122222112121221122222111112122111111111111111111111", "positions_angstrom": [[3.074, 6.829, 12.748], [5.593, 6.151, 12.945], [9.633, 9.751, 10.924], [1.38, 0.442, 9.942], [9.841, 4.639, 11.056], [2.378, 2.43, 13.82], [4.453, 9.65, 6.837], [0.414, 4.09, 13.334], [8.537, 1.467, 6.388], [9.156, 7.088, 10.79], [4.178, 5.785, 12.228], [7.376, 3.233, 5.076], [0.946, 4.693, 7.077], [3.483, 2.708, 12.645], [5.653, 0.152, 10.654], [6.876, 3.673, 8.999], [5.668, 2.308, 6.6], [5.158, 9.354, 11.466], [1.602, 2.009, 10.332], [7.638, 4.477, 6.116], [7.516, 4.807, 10.004], [6.974, 2.122, 9.509], [7.037, 1.801, 5.861], [3.736, 7.984, 8.896], [1.282, 3.413, 14.532], [10.433, 10.277, 9.598], [4.227, 7.091, 6.489], [0.634, 2.072, 6.669], [2.06, 8.692, 6.971], [7.89, 0.01, 18.03], [3.691, 4.307, 12.569], [4.31, 5.928, 10.61], [5.974, 9.41, 12.857], [0.377, 2.31, 11.344], [6.094, 1.731, 16.786], [10.15, 5.696, 7.101], [9.958, 8.269, 11.609], [1.544, 3.213, 7.407], [5.978, 0.838, 9.248], [6.539, 0.26, 5.484], [0.088, 8.867, 8.803], [5.784, 6.479, 8.466], [7.687, 3.846, 7.615], [4.573, 2.698, 7.726], [2.49, 8.336, 12.599], [4.877, 7.092, 9.654], [0.469, 8.68, 7.221], [9.09, 5.178, 5.976], [5.71, 8.094, 10.61], [5.279, 3.87, 8.641], [2.418, 8.953, 14.086], [10.352, 9.984, 6.445], [2.969, 2.208, 11.178], [7.541, 1.494, 17.465], [9.738, 0.863, 8.576], [10.041, 3.452, 12.123], [5.798, 6.813, 6.859], [8.972, 5.605, 10.112], [4.536, 1.378, 8.682], [9.944, 0.983, 6.975], [3.575, 8.362, 7.307], [1.088, 8.192, 11.755], [6.461, 5.6, 6.03], [4.868, 1.979, 13.046], [6.073, 9.755, 6.7], [3.565, 9.225, 11.718], [9.519, 5.755, 8.594], [6.605, 8.215, 6.548], [3.15, 3.108, 7.066], [6.627, 10.364, 8.116], [1.504, 2.949, 8.994], [10.481, 7.232, 6.704], [4.609, 1.368, 22.107], [9.902, 8.183, 19.982], [1.107, 8.089, 23.497], [1.104, 9.343, 21.914], [2.686, 8.151, 19.744], [6.356, 5.505, 22.396], [9.172, 7.0, 16.375], [1.109, 6.618, 22.109], [6.355, 4.13, 23.867], [8.103, 9.345, 21.914], [9.856, 5.506, 22.396], [4.608, 2.838, 23.498], [8.782, 1.772, 16.423], [1.12, 4.28, 19.712], [9.735, 6.85, 18.421], [10.136, 2.695, 19.748], [8.106, 6.62, 22.106], [3.072, 7.289, 16.452], [0.419, 8.678, 17.799], [1.11, 4.092, 21.917], [6.384, 6.63, 17.192], [5.441, 7.639, 19.121], [2.658, 5.471, 17.029], [1.119, 9.258, 19.745], [3.298, 9.11, 15.882], [2.858, 1.69, 23.924], [2.856, 4.131, 23.875], [1.751, 10.216, 16.568], [8.208, 4.044, 19.744], [9.852, 1.691, 23.924], [2.858, 6.941, 23.924], [6.424, 4.925, 20.193], [6.282, 10.191, 20.272], [7.711, 5.51, 16.177], [7.761, 7.726, 18.788], [6.356, 9.381, 23.872], [8.107, 1.373, 22.098], [4.607, 6.62, 22.105], [2.87, 0.188, 20.259], [9.854, 0.255, 22.397], [4.599, 4.208, 19.648], [6.355, 6.939, 23.923], [9.856, 6.941, 23.922], [4.613, 9.344, 21.912], [4.604, 4.093, 21.916], [2.856, 0.255, 22.396], [4.306, 4.843, 17.819], [8.491, 5.184, 18.128], [1.106, 1.368, 22.114], [4.423, 9.195, 19.712], [4.608, 8.089, 23.496], [0.924, 0.809, 18.875], [2.857, 9.382, 23.865], [8.107, 2.839, 23.493], [2.97, 1.314, 18.55], [2.085, 3.195, 18.365], [8.107, 4.097, 21.911], [6.361, 1.688, 23.921], [8.106, 8.09, 23.498], [9.855, 4.133, 23.868], [6.359, 0.253, 22.396], [2.875, 5.092, 20.297], [8.948, 4.02, 15.702], [8.746, 8.375, 14.911], [8.072, 9.514, 19.722], [6.247, 4.831, 14.877], [1.106, 2.841, 23.501], [3.995, 10.122, 17.904], [2.857, 5.503, 22.401], [9.852, 9.382, 23.869], [9.859, 5.34, 20.225], [1.0, 5.743, 18.222], [8.634, 2.817, 12.632], [0.263, 2.494, 15.418], [10.126, 9.509, 15.716], [5.122, 9.495, 15.108], [2.051, 4.488, 15.454], [6.072, 9.605, 14.187], [8.184, 1.101, 13.51], [7.404, 9.976, 14.602], [7.565, 2.524, 18.731], [9.495, 2.809, 15.861], [6.331, 5.912, 14.063], [4.426, 2.296, 19.386], [9.41, 8.275, 13.122], [0.574, 9.509, 16.677], [5.501, 2.093, 14.938], [9.697, 0.334, 20.251], [6.485, 7.288, 18.336], [10.4, 1.363, 19.583], [7.316, 6.843, 14.492]]}, "structure_after_r2SCAN": {"cell_angstrom": [10.5, 10.5, 29.0], "elements": "O O O O O O O O O O Si O O Si O Si O Si Si Si O O Si O Si Si O O O O O O O O O Si Si Si Si O O O O Si Si Si Si O O O O O O Si O Si Si Si O Si Si O O O Si O O O O O O O O O Hf O O Hf O O O O Hf Hf O Hf Hf O O O O O O O Hf Hf Hf O O O Hf O O O O Hf O O O O O Hf Hf O O O O Hf O O O Hf Hf O O Hf Hf O O O Hf O Hf O O Hf Hf O Hf O Hf O O O O O O O O B Hg O O B B O O B Hg O B B O", "tags": "1111110101100110011011001100011111101000000011001010110101000101010000002122121222221111211211111221122111122212122222112121221122222111112122111111111111111111111", "positions_angstrom": [[2.966, 6.866, 12.704], [5.466, 6.148, 12.818], [9.567, 9.772, 10.886], [1.376, 0.412, 9.919], [9.783, 4.611, 11.023], [2.318, 2.409, 13.833], [4.453, 9.65, 6.837], [0.307, 3.998, 13.261], [8.537, 1.467, 6.388], [9.111, 7.087, 10.763], [4.028, 5.792, 12.159], [7.376, 3.233, 5.076], [0.946, 4.693, 7.077], [3.377, 2.732, 12.617], [5.658, 0.115, 10.637], [6.876, 3.673, 8.999], [5.668, 2.308, 6.6], [5.1, 9.331, 11.431], [1.541, 1.985, 10.304], [7.638, 4.477, 6.116], [7.479, 4.829, 9.991], [6.972, 2.122, 9.511], [7.037, 1.801, 5.861], [3.736, 7.984, 8.896], [1.154, 3.365, 14.482], [10.418, 10.273, 9.587], [4.227, 7.091, 6.489], [0.634, 2.072, 6.669], [2.06, 8.692, 6.971], [7.574, -0.029, 17.895], [3.51, 4.338, 12.555], [4.178, 5.909, 10.544], [5.839, 9.394, 12.859], [0.269, 2.244, 11.265], [5.981, 1.881, 16.643], [10.15, 5.696, 7.101], [9.889, 8.289, 11.559], [1.544, 3.213, 7.407], [5.978, 0.838, 9.248], [6.539, 0.26, 5.484], [0.088, 8.867, 8.803], [5.784, 6.479, 8.466], [7.687, 3.846, 7.615], [4.573, 2.698, 7.726], [2.411, 8.381, 12.53], [4.848, 7.065, 9.643], [0.469, 8.68, 7.221], [9.09, 5.178, 5.976], [5.671, 8.042, 10.633], [5.279, 3.87, 8.641], [2.316, 9.048, 13.993], [10.352, 9.984, 6.445], [2.877, 2.215, 11.169], [7.351, 1.504, 17.406], [9.738, 0.863, 8.576], [9.936, 3.382, 12.045], [5.798, 6.813, 6.859], [8.94, 5.606, 10.092], [4.536, 1.378, 8.682], [9.944, 0.983, 6.975], [3.575, 8.362, 7.307], [1.011, 8.226, 11.698], [6.461, 5.6, 6.03], [4.791, 2.023, 12.921], [6.073, 9.755, 6.7], [3.498, 9.229, 11.629], [9.519, 5.755, 8.594], [6.605, 8.215, 6.548], [3.15, 3.108, 7.066], [6.627, 10.364, 8.116], [1.504, 2.949, 8.994], [10.481, 7.232, 6.704], [4.249, 1.381, 21.972], [9.569, 8.214, 19.871], [0.746, 8.102, 23.362], [0.744, 9.356, 21.779], [2.365, 8.206, 19.593], [5.995, 5.517, 22.261], [8.966, 6.976, 16.273], [0.749, 6.63, 21.974], [5.995, 4.143, 23.732], [7.742, 9.358, 21.779], [9.496, 5.519, 22.262], [4.248, 2.85, 23.363], [8.694, 1.782, 16.503], [0.771, 4.305, 19.578], [9.424, 6.864, 18.327], [9.802, 2.722, 19.652], [7.746, 6.633, 21.972], [2.791, 7.361, 16.348], [0.111, 8.692, 17.697], [0.749, 4.105, 21.782], [6.153, 6.581, 17.001], [5.113, 7.733, 18.821], [2.355, 5.55, 16.933], [0.789, 9.298, 19.617], [3.116, 9.17, 15.824], [2.498, 1.703, 23.789], [2.496, 4.144, 23.74], [1.516, 10.222, 16.529], [7.863, 4.059, 19.631], [9.491, 1.704, 23.789], [2.498, 6.954, 23.79], [6.07, 4.938, 20.042], [5.948, 10.197, 20.142], [7.543, 5.464, 16.042], [7.446, 7.707, 18.645], [5.996, 9.394, 23.737], [7.746, 1.386, 21.963], [4.246, 6.633, 21.97], [2.533, 0.224, 20.108], [9.494, 0.268, 22.262], [4.241, 4.211, 19.529], [5.995, 6.952, 23.788], [9.496, 6.954, 23.788], [4.252, 9.357, 21.777], [4.243, 4.105, 21.781], [2.496, 0.268, 22.262], [3.979, 4.902, 17.723], [8.205, 5.147, 17.997], [0.745, 1.381, 21.979], [4.119, 9.24, 19.553], [4.248, 8.102, 23.361], [0.569, 0.846, 18.755], [2.496, 9.395, 23.73], [7.746, 2.852, 23.358], [2.613, 1.336, 18.389], [1.744, 3.224, 18.247], [7.746, 4.11, 21.776], [6.001, 1.701, 23.786], [7.745, 8.102, 23.363], [9.494, 4.146, 23.733], [5.998, 0.265, 22.261], [2.52, 5.107, 20.173], [8.806, 3.971, 15.596], [8.572, 8.35, 14.81], [7.737, 9.496, 19.593], [6.138, 4.778, 14.693], [0.746, 2.854, 23.366], [3.757, 10.203, 17.768], [2.497, 5.516, 22.266], [9.491, 9.395, 23.734], [9.51, 5.372, 20.104], [0.686, 5.776, 18.111], [8.528, 2.739, 12.533], [0.142, 2.451, 15.381], [9.924, 9.527, 15.589], [4.984, 9.497, 15.11], [1.843, 4.514, 15.371], [5.927, 9.605, 14.185], [8.077, 1.037, 13.431], [7.265, 9.98, 14.585], [7.275, 2.458, 18.725], [9.375, 2.78, 15.839], [6.213, 5.886, 13.913], [4.079, 2.308, 19.217], [9.304, 8.299, 13.054], [0.332, 9.514, 16.584], [5.423, 2.125, 14.789], [9.333, 0.365, 20.12], [6.189, 7.294, 18.119], [10.047, 1.392, 19.466], [7.184, 6.815, 14.349]]}, "run_times": ["melt and quench of 2 cells with the learned potential PET-MAD, 64 runs (163 atoms): 2,008 to 6,392 s each on 4 vCPUs (AMD EPYC, Intel Xeon).", "r²SCAN relaxation, 120 runs (163 atoms): 135 to 1,587 s each on 16 vCPUs (AMD EPYC, Intel Xeon).", "HSE06 single point, 3 runs (163 atoms): 745 to 1,022 s each on 16 vCPUs (Intel Xeon)."]}